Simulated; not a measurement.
{"formula": "Hg3Te2Cl2", "space_group": "I2_13", "property": "band gap", "method": {"name": "HSE06, without phonons or spin–orbit coupling, but for the values that name the coupling", "program": "dft", "known_error": "In our tests on 150 semiconductors to which it gave 1 to 4 eV, HSE06 missed the measured gap by 0.3 eV on average, and was up to about 1 eV too narrow in ionic ones."}, "notes": ["HSE06's band edges were sought on its k-mesh, at points where the ground state's bands lie at or near their edges, and where its own levels pointed to a narrower gap. So a place that symmetry doesn't fix is usually taken from those bands, and is only rough.", "The change that spin–orbit coupling makes to the gap is from HSE06 made self-consistent with it.", "In our tests on 16 gaps under 4 eV, HSE06 with the coupling was 0.2 eV narrower than measured on average, and it can be 1 eV narrower in an ionic crystal.", "Coordinates of k are in the reciprocal axes of the conventional cell."], "structure": {"cell": {"a": 9.312}, "sites": [["Hg", "12b", 0.3129, 0, 0.25], ["Te", "8a", 0.2861, 0.2861, 0.2861], ["Cl", "8a", 0.0272, 0.0272, 0.0272]], "relaxed_in": "r²SCAN+rVV10", "starting_structure": "a measured one from the Crystallography Open Database"}, "values": {"band_gap_eV": 2.78, "gap_type": "indirect", "valence_top_at": "N", "conduction_bottom_at": "Γ", "least_direct_gap_eV": 2.86, "least_direct_gap_at": "near k = (0.23, 0, 0)", "band_gap_with_spin_orbit_eV": 2.72, "gap_type_with_spin_orbit": "direct, or nearly so", "least_direct_gap_with_spin_orbit_eV": 2.72}, "measured": ["The measured band gap is 2.63 eV, an indirect gap, at an unstated temperature, by optical absorption, on a crystal, taken here to be of the form with space group I2_13 (quoted by Bokotey et al., Ukrainian Journal of Physics, 2016).", "The measured least direct gap is 2.82 eV, at an unstated temperature, by optical absorption, on a crystal (quoted by Bokotey et al., Ukrainian Journal of Physics, 2016).", "A measured gap includes the effects of vibrations and of spin–orbit coupling, which usually narrow it, and an optical one is lower again by the exciton's binding. Where the gap is indirect, a value that isn't said to be direct or indirect may be the lowest direct gap.", "Measured: band gap 2.63 eV (295 K, absorption edge).", "Measured: band gap 2.6 eV.", "Measured: band gap 3.0 eV.", "Measured: smallest direct gap 2.82 eV (295 K, absorption edge)."], "ground_state": {"method": "r²SCAN+rVV10", "program": "dft", "energy_above_hull_meV_per_atom": 0, "band_gap_eV": 2.09, "band_gap_with_spin_orbit_eV": 2.05, "magnetic_order": "none"}, "notes_on_the_results": {"notes": ["The remaining notes are on the crystal's structure and ground state.", "An estimate puts this formula's other structure higher. It rests on a stored DFT result in the DFT code's r²SCAN, shifted by a fit to the scale of the DFT code's r²SCAN+rVV10. Only the shift depends on a structure that a learned potential relaxed."]}, "run_times": {"this_property": ["HSE06 single point with band energies, 2 runs (14 atoms): 15 s (2×2×2 k-mesh, bands at 1 k-point) and 2.2 min (3×3×3 k-mesh, bands at 4 k-points) on 16 vCPUs.", "HSE06+SOC single point with band energies (14 atoms, 2×2×2 k-mesh, bands at 1 k-point): 60 s on 32 vCPUs (AMD EPYC).", "Together these used 72 vCPU-minutes."]}}